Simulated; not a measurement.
{"formula": "SnCl2", "space_group": "Pnma", "property": "large polarons", "method": {"name": "r²SCAN+rVV10, by Fröhlich's model and Feynman's solution of it, from the band masses, the Born charges and the vibrations at Γ, with the response to a field in r²SCAN", "program": "dft", "known_error": "In our tests on six simple semiconductors and halides, the electrons' coupling lay within 20% of the value that follows from measurements in five (listed by Devreese, arXiv:cond-mat/0004497) and was half of it in CuCl (whose measured phonon we took from memory), and holes, edges of d or f bands and compounds of Pb, Bi or Po weren't tested."}, "notes": ["Spin–orbit coupling is left out. Where an edge is made of the levels of Sn, other than s levels, it can change that carrier's mass severalfold, and the other values change with the mass.", "Masses are in electron masses, at the polar phonons' energy from each band edge, and α is the Fröhlich coupling. The model leaves out short-range forces, which can trap a carrier whatever its α.", "Here k is in the reciprocal vectors of the cell that is given.", "The remaining notes are on the crystal's structure and ground state.", "The gap of a halide in r²SCAN+rVV10 is typically 25 to 35% too narrow, by our tests."], "caution": "Some of these results are doubtful; see the notes after them.", "structure": {"cell": {"a": 7.827, "b": 4.316, "c": 9.304}, "sites": [["Sn", "4c", 0.2305, 0.25, 0.0708], ["Cl", "4c", 0.0226, 0.25, 0.8479], ["Cl", "4c", 0.143, 0.25, 0.4223]], "relaxed_in": "r²SCAN+rVV10", "starting_structure": "a measured one from the Crystallography Open Database"}, "values": {"electron_frohlich_coupling": 5.41, "electron_polaron_binding_meV": 135, "electron_polaron_mass_m_e": null, "hole_frohlich_coupling": 5.42, "hole_polaron_binding_meV": 138, "hole_polaron_mass_m_e": null, "mean_longitudinal_polar_phonon_meV": 23}, "ground_state": {"method": "r²SCAN+rVV10", "program": "dft", "energy_above_hull_meV_per_atom": 0, "magnetic_order": "none"}, "notes_on_the_results": {"notes": ["ε∞ is 4.73 and ε₀ is 59.2, and 1/ε∞ − 1/ε₀, as a mean over directions, is 0.188. The longitudinal polar modes that screen most lie between 13 and 32 meV.", "Electrons, at the zone-boundary point k = (0.5, 0, 0.5): the conductivity mass is 0.85, and α uses ⟨√m⟩² = 1.4, over 2 bands. Summed over the polar modes, α is 5.41, and with a mean phonon of 23 meV the length √(ħ/2mω) is 11.0 Å. The polaron is bound by 135 meV, and its mass is 6.8. With the band's anisotropy, the coupling adds to the polaron's mass, to first order, as α = 7.64 would in a round band. The bands' mixing, which is left out, would make the polaron heavier. By direction and band, the masses run from about 0.40 to 5.2 or more, so one mass stands for them only roughly. The polaron's mass counts as no value, since at so strong a coupling it rises steeply with any error in α, and the carrier may trap itself.", "Holes, at a point near k = (0, 0.33, 0): the conductivity mass is 1.4, and α uses ⟨√m⟩² = 1.4. Summed over the polar modes, α is 5.42, and with a mean phonon of 24 meV the length √(ħ/2mω) is 10.8 Å. The polaron is bound by 138 meV, and its mass is 7.1. With the band's anisotropy, the coupling adds to the polaron's mass, to first order, as α = 5.63 would in a round band. The polaron's mass counts as no value, since at so strong a coupling it rises steeply with any error in α, and the carrier may trap itself.", "Each band within 0.12 eV of an edge is calculated out to 0.4 Å⁻¹ from it, and interpolated smoothly between the calculated directions. The conductivity mass is from the carriers' mean squared speed in those bands, by Boltzmann's weights. Their kT is set to two fifths of the phonons' energy, so that a parabolic band's current would be carried at that energy.", "For the coupling and the range of masses, a band is taken as a parabola in each direction, which understates α and the polaron's mass where it flattens further out. Where it doesn't reach the phonons' energy, the parabola is fitted where it comes nearest to that, and is rough. In the coupling, a split-off band counts by its Boltzmann factor at 300 K, or is left out if it's over 0.04 eV away and flat in some direction. A polaron's mass is the conductivity mass times the factor that Feynman's whole solution gives for the ellipsoid that best fits its band.", "The lowest vibration at Γ, at 17 cm⁻¹, is too near zero to tell whether the crystal would distort."]}, "run_times": {"this_property": ["r²SCAN+rVV10 finite-difference Γ-point phonons with their ground state (12 atoms, 36 k-points): 37 s on 16 vCPUs (AMD EPYC).", "r²SCAN DFPT permittivity and Born charges with their ground state (12 atoms, 36 k-points, further k-points of its own for the field's response): 13 s on 16 vCPUs (AMD EPYC).", "r²SCAN+rVV10 single point with band energies, 2 runs (12 atoms, 36 k-points): 7 s (bands at 56 k-points) and 10 s (bands at 99 k-points) on 16 vCPUs (AMD EPYC).", "r²SCAN+rVV10 single point with band energies (12 atoms, 36 k-points, bands at 1 k-point): 9 s on 4 vCPUs (AMD EPYC).", "Together these used 18 vCPU-minutes."]}}